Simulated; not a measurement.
{"formula": "K2LiCrCl6", "space_group": "P-3m1", "property": "electric field gradients and quadrupole couplings", "method": {"name": "r²SCAN+U+rVV10 (U = 1 eV on Cr)", "program": "dft", "known_error": "In our tests on 74 crystals, none a known magnet or with a U, 83 quadrupole couplings lay typically 10% from the measured ones, but small ones can be far off, and in four salts with nearly degenerate d orbitals Fe's Mössbauer splittings were mostly 1.6 to 3 times too large."}, "notes": ["The gradients are for atoms at rest. Vzz is the tensor's principal value of largest size. A coupling is the size of eQVzz/h, for the isotope's tabulated quadrupole moment Q (Stone, IAEA, INDC(NDS)-0833, 2021).", "The gradients are those of the magnetic state, whose order, uneven filling of the orbitals or slight distortion can give a site a gradient or an asymmetry that the structure's symmetry forbids. Where it makes a site's atoms differ, the largest is given. An NQR line leaves out the hyperfine field of that order, which would split it.", "The remaining notes are on the crystal's structure and ground state.", "In our tests on five chlorides and bromides, the gap in r²SCAN with a U was up to 1.5 eV too narrow.", "r²SCAN+U+rVV10 can choose the wrong magnetic order, or give one to a crystal that really has none."], "values": {"sites": {"K": {"Vzz_1e21_V_per_m2": 0.71, "asymmetry": 0.0, "isotope": "39K", "quadrupole_coupling_size_MHz": 1.04, "highest_NQR_line_MHz": 0.521}, "Li": {"Vzz_1e21_V_per_m2": 0.043, "asymmetry": 0.0, "isotope": "7Li", "quadrupole_coupling_size_MHz": 0.042, "highest_NQR_line_MHz": 0.021}, "Cr": {"Vzz_1e21_V_per_m2": -0.079, "asymmetry": 0.02, "isotope": "53Cr", "quadrupole_coupling_size_MHz": 0.286, "highest_NQR_line_MHz": 0.143}, "Cl": {"Vzz_1e21_V_per_m2": 10.6, "asymmetry": 0.17, "Vzz_axis": "towards a neighbouring Cr", "isotope": "35Cl", "quadrupole_coupling_size_MHz": 21.0, "highest_NQR_line_MHz": 10.5}}}, "structure": {"cell": {"a": 6.783, "c": 5.923}, "sites": [["K", "2d", "1/3", "2/3", 0.28], ["Li", "1a", 0, 0, 0], ["Cr", "1b", 0, 0, 0.5], ["Cl", "6i", 0.1623, 0.8377, 0.733]], "relaxed_in": "r²SCAN+U+rVV10 (U = 1 eV on Cr)", "starting_structure": "a calculated one, made by putting other elements into a structure from the Materials Project or the Crystallography Open Database and relaxing it with the learned potential PET-OMat"}, "ground_state": {"method": "r²SCAN+U+rVV10", "program": "dft", "energy_above_hull_meV_per_atom": 0, "magnetic_order": "antiferromagnetic"}, "notes_on_the_results": {"notes": ["By Löwdin's projections, Cl's p orbital along the axis of Vzz holds 1.74 electrons, and the two across it 1.93 each on average. These counts move charge from anions to cations, so they compare only between sites with like neighbours, and to about 0.03 electron. In our tests an imbalance of under 0.2 electron followed the gradient poorly."]}, "run_times": {"this_property": ["r²SCAN+U+rVV10 single point with electric field gradients (20 atoms, 144 k-points, spin-polarised): 79 s on 16 vCPUs (Intel Xeon).", "r²SCAN+U+rVV10 single point (20 atoms, 144 k-points, spin-polarised): 82 s on 16 vCPUs (Intel Xeon).", "Together these used 43 vCPU-minutes."]}}